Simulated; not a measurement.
{"step": "Ti(N(CH3)2)2Cl2* + SiI3* → Ti(N(CH3)2)2Cl* + SiClI3*", "face": "C49-TiSi₂(021)", "about": "Part of a network of reactions for the thermal atomic layer deposition of TiSi2 on itself. The slab was cut from the crystal at rev-vdW-DF2's lattice (a = 3.537, b = 13.585, c = 3.572 Å), and is 8.6 Å thick, with its lowest 56% of atoms held and Si outermost. In rev-vdW-DF2 it had the lowest surface energy, by only 0.1%, of 34 endings of 9 low-index faces that aren't polar, each in its smallest cell, at chemical potentials midway between those of the film's equilibria with its two neighbouring solids. In rev-vdW-DF2's tests of this slab with Cl, CO and an adatom, a finer k-mesh than the energies' moved an energy of adsorption by up to 0.010 eV (0.7%), a wider cell (where the site was the same) by 0.01 eV (0.8%), and more held layers by 0.04 eV (3.3%), where the percentages are of those energies' mean size. By rev-vdW-DF2's static energies this ending would take up more Si even at the film's Si-poor limit, so a lone fragment here binds to a face that would probably be partly covered. The solid TiSi2 of a cycle's reactions is the usual form, against which this one's static energy is -0.015 eV an atom in rev-vdW-DF2. The film is taken to be this form of the crystal, though it may grow in another, or be amorphous.", "method": "Plane-wave PAW DFT in our DFT code. rev-vdW-DF2 made the structures and vibrations, from starts that learned potentials proposed, and r²SCAN+rVV10, optB88-vdW and RPBE are single points on those structures. optB88-vdW is close kin to rev-vdW-DF2, so their agreement shows little, and RPBE has no dispersion, so it binds large fragments too weakly. A star marks what is adsorbed. Each fragment is alone in its cell on a clean face, where a film that grows is crowded and rough. Energies are electronic, with no zero-point energy unless they say so. The slab is Ti42Si84, with its lowest 70 atoms held, in a cell of 1.90 nm² by 25 Å, with a dipole correction. Its k-mesh is 2×2 shifted for structures and 2×2 shifted for energies, which are extrapolated from a Gaussian smearing of 0.2 eV. Each energy had a search for lower electronic states. rev-vdW-DF2's also tested for a magnet, and the other methods have spin only where it found one. Wavenumbers are with the slab held still, so by the reduced mass the stretch of a bond to one of its atoms is too low, by up to about half where that atom is much the lighter. Reactants and products are each at their lowest found, and apart, from runs that aren't among those timed here. For a metal complex that any cycle doses, a whole silane, H2, O2, O3 and N2O, that is only among the forms in which it lands from the gas. Atoms count as bonded within 1.22 times the sum of their covalent radii plus 0.1 Å, and hollows of different stacking aren't told apart.", "search": "The learned potential PET-MAD began 18 scans and 40 guesses with the bonds half made, and refined the lowest, which it also tried at 24 other places. Another learned potential climbed from 32 copies of the lowest tops. DFT tried 2 of the lowest paths, and a lower one may exist. Moves between sites and conformers are taken to be faster than the step. One calculator jumped between all these structures, which is the likely cause of any warning on its trajectory's energy.", "known_errors": ["Against 15 barriers of small molecules on Ru, Rh, Ir and NiAl, derived from measurements (three are those of functionals that match molecular beams, one of them RPBE), the mean absolute error was 0.41 eV (46% of the mean size) in rev-vdW-DF2, 0.50 (55%) in r²SCAN+rVV10, 0.35 (39%) in optB88-vdW and 0.16 (18%) in RPBE. On average rev-vdW-DF2 put the 7 from the gas 0.56 eV (77%) too low, the 5 splittings on the surface 0.29 eV (31%) too low and the 3 recombinations 0.28 eV (22%) too high. In rev-vdW-DF2, 29 differences between them of over 0.2 eV (0.87 on average) were 58% off, and 86% had the right sign. So rev-vdW-DF2 missed our pass mark (0.2 eV and 25%, with differences under 50% off and 85% right in sign). RPBE met it. Trends between faces are barely tested. No measured case had a halogen, a precursor or a large ligand, or was on Mo or a silicide.", "In all 26 whole reactions that were checked against tabulated enthalpies (of metal halides, carbonyls and RuO₄), all four methods put the way from the gaseous precursor to the film too far uphill, by a mean 1.6 to 1.9 eV a molecule (47% to 57% of the mean size). Their spread doesn't show this error, and how it's shared among the steps is unknown.", "A random 162 steps were searched again on PET-MAD alone, about three times as hard and from another seed. In rev-vdW-DF2 its top was over 0.1 eV lower (about 14% of a typical barrier) in 24, and that much higher in 11. Only 10 of the lower ones were converged saddles that lead to the products, and those were at most 0.5 eV lower.", "As a test of the program alone, VASP made r²SCAN+rVV10 single points on the same structures for 1099 steps of smaller fragments without spin. Its barriers differed from our DFT code's by a mean 0.004 eV (0.6% of their mean size), and by at most 0.03."], "outcome": "The top is a saddle that was converged on DFT's forces, with a negative curvature along its mode. DFT relaxations from its two sides gave the structures before and after it. Those could stop at 0.05 eV/Å, so either may be a shelf and no true minimum.", "top_above_the_reactants_eV": {"rev-vdW-DF2": 1.02, "r²SCAN+rVV10": 0.96, "optB88-vdW": 0.89, "RPBE": 1.01, "range": "0.13 eV, 13% of their mean size (0.13 eV without RPBE)"}, "rates": {"about": "By transition-state theory, at kT/h over the highest in free energy of the top and the two sides, with no tunnelling, diffusion or count of equivalent paths. Where two fragments meet, a constant is per site, and is to be multiplied by both coverages. The adsorbate's atoms vibrate harmonically on a rigid slab, with imaginary modes and those under 50 cm⁻¹ raised to that, which understates the entropy of what is loosely bound.", "°C": [200, 300, 400], "backward": {"rev-vdW-DF2_zero_point_change_to_the_top_eV": -0.04, "rev-vdW-DF2_prefactor_over_the_top_at_300_°C_per_s": "6.0e+12", "log10_rate_constant_per_s": {"rev-vdW-DF2": [13.0, 13.1, 13.1], "r²SCAN+rVV10": [13.0, 13.1, 13.1], "optB88-vdW": [13.0, 13.1, 13.1], "RPBE": [6.2, 7.4, 8.3], "range": [6.8, 5.7, 4.8], "range_without_RPBE": [0.0, 0.0, 0.0]}}}, "in_rev-vdW-DF2": {"apart": {"Ti(N(CH3)2)2Cl2*": "Ti to 2 Si and 1 Ti; N to 1 Si (×2); Cl to 1 Si and 1 Ti", "SiI3*": "I to 1 Si and 1 Ti; Si to 1 Si and 1 Ti; I to 1 Si and 2 Ti", "Ti(N(CH3)2)2Cl*": "Ti to 4 Si and 2 Ti; N to 1 Si (×2)", "SiClI3*": "no bond to the slab"}, "along_the_path": {"before": {"eV_against_the_top_on_the_structures_mesh": -0.08, "parting_Ti1–Cl21_Å": 2.51, "forming_Cl21–Si23_Å": 3.22, "bonded": "Ti to 2 Si and 1 Ti; N to 1 Si (×2); Cl to 1 Ti; Si to 1 Si; I to 1 Si and 1 Ti"}, "top": {"eV_against_the_top_on_the_structures_mesh": 0.0, "parting_Ti1–Cl21_Å": 2.71, "forming_Cl21–Si23_Å": 2.61, "bonded": "Ti to 2 Si and 1 Ti; N to 1 Si (×2); Cl to 1 Ti; Si to 1 Si; I to 1 Si and 1 Ti"}, "after": {"eV_against_the_top_on_the_structures_mesh": -0.87, "parting_Ti1–Cl21_Å": 3.94, "forming_Cl21–Si23_Å": 2.08, "bonded": "Ti to 4 Si and 1 Ti; N to 1 Si (×2); Si to 1 Si; I to 1 Si and 1 Ti"}}, "at_the_top": {"bonds_to_the_slab_Å": {"Ti1–Si(s)": [2.5, 2.8], "Ti1–Ti(s)": [3.02], "N6–Si(s)": [1.89], "N15–Si(s)": [1.88], "Cl21–Ti(s)": [2.75], "Si23–Si(s)": [2.38], "I25–Si(s)": [2.63], "I25–Ti(s)": [2.98]}, "own_bonds_Å": {"Ti1–N6": 2.16, "C2–N6": 1.48, "N6–C7": 1.48, "Ti1–N15": 2.29, "C11–N15": 1.49, "N15–C16": 1.49, "Ti1–Cl20": 2.3, "Ti1–Cl21": 2.71, "Cl21–Si23": 2.61, "I22–Si23": 2.48, "Si23–I24": 2.52, "Si23–I25": 3.1}, "bader_charge_e": -1.39, "bader_charges_e": {"Ti1": 1.55, "C2": 0.29, "N6": -1.36, "C7": 0.28, "C11": 0.27, "N15": -1.36, "C16": 0.25, "Cl20": -0.61, "Cl21": -0.65, "I22": -0.39, "Si23": 0.84, "I24": -0.37, "I25": -0.39}, "work_function_eV": {"clean": 4.95, "with_it": 4.46}, "d_band_centre_of_the_bonded_atoms_when_clean_eV": 1.01, "largest_move_of_a_slab_atom_Å": 0.36, "wavenumbers_cm-1": "116i 19 30 36 46 51 55 61 68 73 85 94 101 104 109 123 135 147 155 166 172 181 204 207 219 246 252 264 272 285 294 322 337 355 368 420 433 500 506 869 878 991 1007 1062 1069 1084 1086 1118 1130 1189 1191 1372 1377 1397 1403 1406 1420 1423 1429 1436 1438 1441 1445 2872 2895 2907 2920 2950 2975 2987 2987 2996 3002 3027 3055"}}, "notes": ["SiClI3* is taken as it lands from the gas, with no full bond from its Si to the slab. A form with one may be much lower, and may be the one in which it lands on another face.", "Whatever has over nine atoms other than H is in a wider cell than the rest. Each energy is taken against its own cell's clean slab.", "Past the top further bonds part, to give Ti(N(CH3)2)2Cl* + SiClI2* + I*, so the path doesn't end at the equation's products, and any backward rate follows only from detailed balance. ", "In rev-vdW-DF2, r²SCAN+rVV10, optB88-vdW the top lies below the reactants or the products, so the barrier is only the rise to the higher of those."], "notes_on_the_results": {"doubts": ["SiI3* moves an atom of the slab by 1.19 Å, so it doesn't simply lie on the face as that was cut."]}, "run_times": ["a search for a fragment's poses with the learned potential PET-MAD (147 atoms): 2,726 s on 16 vCPUs (AMD EPYC).", "a search for a step's saddles with the learned potential PET-MAD (151 atoms): 2,824 s on 16 vCPUs (AMD EPYC).", "rev-vdW-DF2 search for a saddle and its ends in our DFT code, with the learned potential PET-MAD choosing the steps (151 atoms): 1,304 s on 16 vCPUs (Intel Xeon).", "rev-vdW-DF2 relaxation of a slab in our DFT code (126 atoms): 64 s on 16 vCPUs (AMD EPYC).", "rev-vdW-DF2 single point on a slab in our DFT code, with a search for lower electronic states, 3 runs (126 to 151 atoms): 89 to 423 s each on 16 vCPUs (Intel Xeon).", "r²SCAN+rVV10 single point on a slab in our DFT code, with a search for lower electronic states, 2 runs (126 to 151 atoms): 286 to 417 s each on 16 vCPUs (Intel Xeon).", "optB88-vdW single point on a slab in our DFT code, with a search for lower electronic states, 2 runs (126 to 151 atoms): 57 to 96 s each on 16 vCPUs (AMD EPYC, Intel Xeon).", "RPBE single point on a slab in our DFT code, with a search for lower electronic states, 2 runs (126 to 151 atoms): 46 to 118 s each on 16 vCPUs (AMD EPYC, Intel Xeon).", "searches for saddles and their ends with a learned potential, and not DFT (151 atoms): 32 s on one shared H100.", "rev-vdW-DF2 force constants of an adsorbate by finite differences in our DFT code, 5 runs (151 atoms): 921 to 1,936 s each on 16 vCPUs (AMD EPYC, Intel Xeon)."]}